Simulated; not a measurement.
{"film": "amorphous Ge₂As₃Se₅", "guest": "Na", "charge": "+1", "method": "Plane-wave PAW DFT in our DFT code, at Γ, in fixed periodic cells with one added atom of the guest. Many starts were proposed by a learned potential, and r²SCAN found every structure here, with a cutoff of 330 eV, coarse grids and a held total spin. Energies are single points at those structures, with a free spin and the program's search for lower electronic states, in r²SCAN, r²SCAN+rVV10 and PBEsol at 570 eV, and in HSE06 and DD-PBE0 at 510 eV. (The cutoffs are smooth, and the program's warnings quote their upper ends, 10% higher.) Another method may prefer another site, spin or path than r²SCAN's. DD-PBE0 is PBE0 with 1/ε∞ of exact exchange, here 0.14. A full shell with a wide gap was tested for a magnetic state only in r²SCAN. There is no spin–orbit coupling, and no thermal or zero-point term. A cell's highest filled and lowest empty Kohn–Sham levels are given where they lie at the guest, shifted for its images, which can put them outside the gap.", "cells": "The film is modelled by 6 periodic cells, with no surface, which were chosen from 10 for a low energy and a wide gap. First a learned NEP potential quenched them from the melt at a median rate of about 0.5 K/ps under 0.3 GPa, and the learned PET-MAD-S 1.6 annealed those. r²SCAN, in an earlier build of our DFT code, then aged each by keeping whichever of over 100 local disturbances lowered it, and r²SCAN+rVV10 relaxed it to zero stress. This record uses 2 of them.", "check_against_measurements": "This film and charge haven't been checked. In the method's main check, which it missed, singly charged ions' barriers in SiO₂ and As₂Se₃ were about a quarter too low. Six looser comparisons were from 56% too low to 31% too high, and four disputed or doubtful measurements were missed by factors of 2 to 9.", "known_errors": "Cells' barriers scatter by a median 21% of their mean. A missed chain leaves a barrier too high, and a missed site too low. Searched twice as hard from another seed, 11 barriers under 2.8 eV moved by a mean of 7% (37% at worst). Higher ones are usually too high: 11 moved by a mean of 12% (39% at worst), mostly downwards. The RPA, at r²SCAN's structures, differed from 113 full shells' barriers by a mean of 4%, and VASP's r²SCAN from 14 barriers by 1%. In cells four times as large, 9 barriers at charge +1 moved by a mean of 1.4%, and 3 other saddles weren't found again. Real films have rarer and deeper traps, and other defects, than a few small cells do.", "film_alone": {"atoms_in_a_cell": {"As": 30, "Ge": 20, "Se": 50}, "density_g_per_cm3": 4.48, "r²SCAN_permittivity_at_Γ_as_a_median_of_three_cells": {"static": 9.21, "optical": 6.99}, "gap_at_Γ_eV": {"r²SCAN": 1.32, "r²SCAN+rVV10": 1.31, "PBEsol": 1.06, "HSE06": 1.78, "DD-PBE0": 1.85}, "flaws_summed_over_these_cells": {"As with 4 bonds": 1, "Ge with 3 bonds": 2, "Ge with 2 bonds": 2, "Se with 3 bonds": 3, "Se with 1 bonds": 2}}, "definitions": "A cell's barrier is the highest top on the lowest chain of hops found that takes the guest from its lowest site to a site at least 10 Å away, and counts from the lowest site. The search, in r²SCAN, pulled the guest from the low sites in many directions, ran elastic bands between some of them, converged the saddles that mattered, and relaxed to both sides of each. The other methods were run only at the first site and r²SCAN's one or two highest tops, so they can miss their own highest. It's that atom's own barrier, with no field and no other defect. The charge is the whole cell's, and the barrier has no correction for its images. The film's strain energy is that of its atoms as they stand, with the guest taken away, over the untouched film. Its lasting change compares the last site with the first, each emptied and relaxed. Two of the film's atoms count as bonded up to 0.33 Å over their covalent radii's sum, unless both are Si, Ge, B or P and they share two or more N, O or C neighbours. A bond is listed as broken or made only if their distance also changes by over 0.5 Å, and a metal's contacts with metals, Si or Ge aren't listed.", "this_charge's_mean_energy_over_the_stablest_at_mid-gap_eV": {"r²SCAN": 0.0, "HSE06": 0.0}, "mean_barrier_eV": {"r²SCAN": 0.6, "r²SCAN+rVV10": 0.6, "PBEsol": 0.5, "HSE06": 0.58, "DD-PBE0": 0.58}, "methods_spread_percent_of_r²SCAN's": 17, "methods_agree_on_the_cells'_order": true, "rates": {"about": "log₁₀ of the rate a second of such a move, from each method's mean barrier, with an assumed prefactor of 10¹³ a second, no field, and the film and the charge unchanged. An error of 0.2 eV is 1.5 powers of ten at 400 °C.", "100 °C": {"r²SCAN": 4.9, "r²SCAN+rVV10": 4.9, "PBEsol": 6.2, "HSE06": 5.2, "DD-PBE0": 5.2, "r²SCAN's_slowest_and_fastest_cells": [3.8, 6.1]}, "400 °C": {"r²SCAN": 8.5, "r²SCAN+rVV10": 8.5, "PBEsol": 9.3, "HSE06": 8.7, "DD-PBE0": 8.7, "r²SCAN's_slowest_and_fastest_cells": [7.9, 9.2]}}, "by_cell": {"cell 1": {"search": "92 pulls and 7 bands met 34 sites and 6 converged saddles, in 4,596 force calls, of which the last 3,693 gained little or nothing.", "barrier_eV": {"r²SCAN": 0.51, "r²SCAN+rVV10": 0.52, "PBEsol": 0.35, "HSE06": 0.48, "DD-PBE0": 0.46}, "r²SCAN": {"lowest_site": {"film's_bonds_changed": {"broken": {"As–Se": 1, "As–As": 1}, "made": {"As–Se": 2}}, "neighbours_Å": "Se 3.04, Se 3.15, Se 3.19, Se 3.20, As 3.30", "guest's_Bader_charge_e": 0.88, "cell's_moment_μB": 0, "film's_strain_energy_eV": -0.21, "atoms_within_3.6_Å_of_the_guest_xyz": "Se -1.85 -0.09 2.41; Se 2.64 0.26 1.70; Se -3.01 0.25 -1.04; Se -0.62 3.14 0.15; As -1.29 -3.03 -0.29; Se -0.44 -1.48 -3.19; Se 0.92 -2.60 2.26"}, "highest_top": {"distance_from_the_lowest_site_Å": 4.6, "film's_bonds_changed_since_then": "none", "neighbours_Å": "Se 2.76, Se 2.79, Se 3.04, As 3.20, Se 3.44", "guest's_Bader_charge_e": 0.87, "cell's_moment_μB": 0, "film's_strain_energy_eV": 0.11, "atoms_within_3.6_Å_of_the_guest_xyz": "Se -0.32 1.01 -2.55; Se 0.20 -0.60 2.72; Se 0.23 -3.03 -0.04; As 2.28 -2.08 0.86; Se -3.06 -0.63 -1.43"}, "hops": [{"top_eV": 0.51, "neighbours_at_the_top_Å": "Se 2.76, Se 2.79, Se 3.04, As 3.20, Se 3.44", "next_site_eV": 0.23, "neighbours_there_Å": "Se 2.90, Se 2.92, Se 2.98, Se 2.98, Se 3.00", "guest_moves_Å": 6.7, "film's_largest_move_Å": 0.5, "lesser_sites_passed": 1}, {"top_eV": 0.35, "top_is": "the highest point of a pull or a band, as no saddle converged", "neighbours_at_the_top_Å": "Se 2.84, Se 3.00, Se 3.02, Se 3.11, As 3.45", "next_site_eV": 0.03, "neighbours_there_Å": "Se 2.87, Se 2.93, Se 2.98, Se 3.07, Ge 3.37", "guest_moves_Å": 4.6, "film's_largest_move_Å": 0.6}], "film's_bonds_changed_at_the_end": "none", "lasting_change_in_the_film_eV": 0.0}}, "cell 2": {"search": "3 paths that a learned potential proposed, 142 pulls (3 of them drawing together atoms of the film that had lost a bond) and 10 bands met 48 sites and 24 converged saddles, in 10,776 force calls, of which the last 4,075 gained little or nothing.", "barrier_eV": {"r²SCAN": 0.68, "r²SCAN+rVV10": 0.68, "PBEsol": 0.66, "HSE06": 0.68, "DD-PBE0": 0.69}, "r²SCAN": {"lowest_site": {"film's_bonds_changed": {"broken": {"As–Se": 1}, "made": {"As–Se": 1}}, "neighbours_Å": "Se 2.89, Se 3.03, Se 3.07, Se 3.09", "guest's_Bader_charge_e": 0.87, "cell's_moment_μB": 0, "film's_strain_energy_eV": 0.04, "atoms_within_3.6_Å_of_the_guest_xyz": "Se 1.63 -0.11 -2.39; Se -2.15 0.84 1.96; Se -0.05 -2.94 0.89; Se 1.41 2.54 1.05; Se 2.96 -0.92 1.58; Se -1.51 1.26 -2.91"}, "highest_top": {"distance_from_the_lowest_site_Å": 9.8, "film's_bonds_changed_since_then": "none", "neighbours_Å": "Se 2.76, Se 2.78, As 2.99, As 3.14", "guest's_Bader_charge_e": 0.85, "cell's_moment_μB": 0, "film's_strain_energy_eV": 0.16, "atoms_within_3.6_Å_of_the_guest_xyz": "Se 0.63 -2.45 -1.11; Se -1.43 1.86 1.50; As 2.63 1.24 0.68; As -2.89 -0.57 -1.08; Se -1.74 -1.99 2.35; Se 2.87 1.39 -1.65"}, "hops": [{"top_eV": 0.49, "neighbours_at_the_top_Å": "Se 2.73, Se 2.80, Se 2.85", "next_site_eV": 0.11, "neighbours_there_Å": "Se 3.00, Se 3.10, Se 3.10, Se 3.24, Se 3.27", "guest_moves_Å": 5.3, "film's_largest_move_Å": 1.2, "lesser_sites_passed": 1}, {"top_eV": 0.47, "neighbours_at_the_top_Å": "Se 2.90, Se 3.00, Se 3.02, As 3.07, Se 3.18", "next_site_eV": 0.1, "neighbours_there_Å": "Se 2.88, As 3.03, Se 3.10, Se 3.16, Se 3.16", "guest_moves_Å": 5.0, "film's_largest_move_Å": 0.4}, {"top_eV": 0.5, "neighbours_at_the_top_Å": "As 2.75, Se 2.77, Se 2.82, Se 2.87, Ge 3.36", "next_site_eV": 0.29, "neighbours_there_Å": "Se 2.84, Se 2.87, Se 2.96, Se 3.06, As 3.06", "guest_moves_Å": 7.0, "film's_largest_move_Å": 0.4, "lesser_sites_passed": 3}, {"top_eV": 0.68, "neighbours_at_the_top_Å": "Se 2.76, Se 2.78, As 2.99, As 3.14", "next_site_eV": 0.54, "neighbours_there_Å": "Se 2.90, Se 2.93, Se 2.98, As 3.00, Se 3.17, As 3.20", "guest_moves_Å": 6.3, "film's_largest_move_Å": 0.4, "lesser_sites_passed": 1}], "film's_bonds_changed_at_the_end": "none", "lasting_change_in_the_film_eV": 0.01}}}, "doubts": ["Some of these results are doubtful; see the notes after them."], "notes_on_the_results": {"doubts": ["At the lowest site in cell 1, the guest binds to or undoes a flaw of the cell's own (As with 4 bonds, Ge with 2 bonds, Se with 1 bonds), which may hold some of the charge, and may be rarer in a real film.", "At the lowest site in cell 2, the guest binds to or undoes a flaw of the cell's own (Se with 1 bonds, Se with 3 bonds), which may hold some of the charge, and may be rarer in a real film."]}, "run_times": ["further relaxations at one charge, in r²SCAN at the searches' cutoff, in our DFT code, 2 runs (101 atoms): 102 to 117 s each on one H100.", "a stretch of the search for hops, in r²SCAN at the searches' cutoff, in our DFT code, 3 runs (101 atoms): 494 to 587 s each on one H100.", "bands that could complete a lower chain, in r²SCAN at the searches' cutoff, in our DFT code, 2 runs (101 atoms): 17 to 49 s each on one H100.", "single points in r²SCAN, with the search for lower states, in our DFT code, 7 runs (100 to 101 atoms): 326 to 1,023 s each on 8 vCPUs (AMD EPYC 9755).", "single points in r²SCAN, then r²SCAN+rVV10, then PBEsol, with the search for lower states, in our DFT code, 6 runs (101 atoms): 406 to 730 s each on 8 vCPUs (AMD EPYC 9755).", "single points in HSE06, then DD-PBE0, with the search for lower states, in our DFT code, 6 runs (101 atoms): 45 to 67 s each on one H100.", "relaxations of the film with the guest taken out, in r²SCAN at the searches' cutoff, in our DFT code, 2 runs (100 atoms): 498 to 693 s each on 4 vCPUs (AMD EPYC 9755).", "searches for saddles and their ends with a learned potential, and not DFT, 2 runs (101 atoms): 63 to 65 s each on one shared H100.", "saddles from proposed paths, in r²SCAN at the searches' cutoff, in our DFT code (101 atoms): 123 s on one H100."]}